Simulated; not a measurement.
{"molecule": "HfCpBr3", "what": "The cross section and rate for the ionisation of tribromo(cyclopentadienyl)hafnium by electrons, with its polarisability, in the gas", "formula": "C5H5Br3Hf", "ligands": {"Cp": "cyclopentadienyl"}, "about": "Each species is calculated as one molecule in vacuum, in its lowest form found. Molecules are chosen to fill series, and some have never been made.", "series": ["The ions of MCpBr3, in the gas", "The ions of HfBr3X, in the gas", "The ions of HfCpX3, in the gas", "The ions of HfCp₄₋ₙBrₙ, in the gas", "The ions of HfCpBrₙ, in the gas"], "method": {"structure": "The lowest form found of the neutral, a singlet, from starts that the learned potential OrbMol-v2 proposed. It was relaxed in ωB97X-D3(BJ), in PySCF.", "cross_section": "The binary-encounter-Bethe (BEB) model of Kim and Rudd (Phys. Rev. A 50, 3954), a formula with no fitted constant, on the binding and kinetic energies of Hartree–Fock orbitals from PySCF 2.15.1. Those are in def2-TZVP. The level with the largest share (98%) of the orbital that ωB97X-D3(BJ)'s ion lacks is moved to ωB97M-V's vertical ionisation energy, as is any that lies above that, and the others keep Hartree–Fock's energies, which are often too deep. The rates depend strongly on those levels, so they're rougher than the peak. It's the total over all the ions that a collision gives, but leaves out excitation followed by autoionisation. Orbitals of like energies are listed together. Atoms beyond Ne have that basis uncontracted, and SBKJC core potentials, after Huo and Kim (Chem. Phys. Lett. 319, 576). Ionisation from those cores is left out.", "on_G₀W₀'s_levels": "The same sum, on ωB97X-D3(BJ)'s orbitals in that basis, with their binding energies from PySCF's G₀W₀ (density-fitted, by analytic continuation), and with no level moved. Each estimates a band of the photoelectron spectrum, without spin–orbit coupling, though beyond about 20 eV a real band often breaks up into satellites. Levels that DFT puts deeper than 40 eV only keep DFT's energies, and are marked so. A level's make-up is Löwdin's, in the free atoms' orbitals.", "dipole_and_polarisability": "ωB97M-V without its VV10 term, in PySCF, with all electrons in x2c-TZVPPall and diffuse functions. The polarisability is the electronic part alone, from the dipole in small static fields."}, "checks_against_measurements": ["On 1 measured peak cross section of a transition metal's compound, BEB on Hartree–Fock's levels is off by 0.30 Å² (2.0%), but that is too few to judge. BEB on G₀W₀'s levels is off by 9.7%.", "The rates, and the cross sections away from the peak, aren't checked.", "On 23 measured first photoelectron bands of transition metals' compounds (mostly closed shells), G₀W₀ is off by a mean of 0.25 eV (2.6%) and at most 0.7 eV, which passes the limit of 5% that was set beforehand. Their deeper levels aren't checked.", "On 16 measured polarisabilities (of hydrides, halides, three metallocenes and OsO4), ωB97M-V is off by a mean of 0.31 Å³ (3.6%), which passes the limit of 6% that was set beforehand, as do its trends. It had no case like this one, so this counts as unchecked."], "vertical_ionisation_energy_eV": {"ωB97M-V": 9.6, "PBE0-D3(BJ)": 9.23, "r²SCAN-D4": 9.03, "B2GP-PLYP-D3(BJ)": 9.49}, "Hartree–Fock_orbitals_[binding_eV,kinetic_eV,electrons]": [[10.0, 26.8, 4, "moved to the ionisation energy"], [10.8, 18.5, 2], [11.6, 19.5, 4], [12.0, 17.7, 6], [12.5, 21.5, 4], [12.9, 20.2, 2], [15.6, 36.8, 4], [16.2, 24.6, 2], [16.3, 34.2, 4], [20.5, 26.1, 2], [21.4, 36.0, 4], [27.4, 15.0, 4], [27.6, 40.7, 4], [27.7, 13.5, 2], [33.3, 38.6, 2], [46.5, 43.1, 6], [83.2, 33.2, 2], [307.0, 435.9, 10]], "BEB_cross_section_Å²": {"10 eV": 0.127, "12 eV": 1.07, "15 eV": 4.76, "20 eV": 10.7, "30 eV": 18.5, "50 eV": 24.3, "70 eV": 25.2, "100 eV": 24.1, "200 eV": 18.6, "500 eV": 10.7, "1000 eV": 6.42}, "its_peak": {"eV": 68, "Å²": 25.2}, "BEB_rate_coefficient_for_Maxwellian_electrons_m³_per_s": {"kT = 2 eV": {"value": 7.3e-16, "with_the_methods'_highest_and_lowest_ionisation_energies": [7.3e-16, 8.9e-16]}, "kT = 3 eV": {"value": 6e-15, "with_the_methods'_highest_and_lowest_ionisation_energies": [6e-15, 6.7e-15]}, "kT = 5 eV": {"value": 3.8e-14, "with_the_methods'_highest_and_lowest_ionisation_energies": [3.8e-14, 4.1e-14]}, "kT = 10 eV": {"value": 1.9e-13, "with_the_methods'_highest_and_lowest_ionisation_energies": [1.9e-13, 2e-13]}}, "on_G₀W₀'s_levels": {"G₀W₀_levels_[binding_eV,kinetic_eV,electrons,make-up]": [[9.7, 26.3, 4, "54% Br 4p, 44% C 2p"], [10.2, 18.8, 2, "100% Br 4p"], [10.9, 20.4, 4, "68% Br 4p, 26% C 2p"], [11.1, 17.6, 2, "86% Br 4p"], [11.3, 19.5, 4, "66% Br 4p"], [11.7, 22.4, 4, "77% Br 4p"], [12.1, 20.6, 2, "79% Br 4p"], [14.1, 37.2, 4, "77% C 2p"], [14.6, 25.5, 2, "82% C 2p"], [14.8, 35.0, 4, "70% C 2p, 27% H 1s"], [18.5, 26.4, 2, "55% C 2p, 29% H 1s"], [19.0, 36.8, 4, "49% C 2p, 25% C 2s"], [23.2, 14.3, 6, "90% Br 4s"], [23.6, 42.2, 4, "54% C 2s, 29% C 2p"], [28.1, 39.1, 2, "61% C 2s, 24% C 2p"], [42.3, 43.1, 6, "97% Hf 5p", "DFT's"], [74.6, 33.6, 2, "97% Hf 5s", "DFT's"], [280.9, 435.4, 10, "99% C 1s", "DFT's"]], "BEB_cross_section_Å²": {"10 eV": 0.102, "12 eV": 1.71, "15 eV": 6.15, "20 eV": 13.0, "30 eV": 21.7, "50 eV": 27.8, "70 eV": 28.5, "100 eV": 27.0, "200 eV": 20.6, "500 eV": 11.8, "1000 eV": 7.05}, "its_peak": {"eV": 65, "Å²": 28.6}, "BEB_rate_coefficient_for_Maxwellian_electrons_m³_per_s": {"kT = 2 eV": 9.6e-16, "kT = 3 eV": 7.7e-15, "kT = 5 eV": 4.7e-14, "kT = 10 eV": 2.2e-13}, "agreement": "Its first level, at 9.66 eV, is within 1% of ωB97M-V's vertical ionisation energy without its spin–orbit shift. Its peak is 13% above that on Hartree–Fock's levels, and its rate at kT = 3 eV is 27% above theirs."}, "in_ωB97M-V": {"dipole_moment_D": 4.29, "mean_polarisability_Å³": 22.6}, "atoms_in_ωB97X-D3(BJ)_Å": "Hf 0.000 0.000 0.000; C -1.832 -0.035 -1.665; C -1.181 1.223 -1.789; C -1.406 1.952 -0.595; C -2.171 1.138 0.278; C -2.444 -0.087 -0.390; H -1.829 -0.831 -2.409; H -0.596 1.556 -2.647; H -1.024 2.947 -0.372; H -2.482 1.396 1.291; H -2.998 -0.929 0.024; Br 1.338 -1.305 -1.650; Br 1.587 1.693 0.909; Br -0.409 -1.564 1.897", "run_times": ["ωB97X-D3(BJ) relaxations of a neutral species, with its vibrations, and its single points in four functionals and with spin–orbit coupling, and its ions at that structure, its Hartree–Fock orbitals and its dipole in small fields, in PySCF (14 atoms): 1,604 s on 16 vCPUs (Intel Xeon).", "ωB97X-D3(BJ) single points of a neutral and its cation, with the neutral's Hartree–Fock orbitals and G0W0 levels, in PySCF (14 atoms): 348 s on 16 vCPUs (AMD EPYC)."]}